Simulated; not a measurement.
{"molecule": "Te(SiMe3)F", "what": "The cross section and rate for the ionisation of fluoro(trimethylsilyl)tellurium by electrons, with its polarisability, in the gas", "formula": "C3H9FSiTe", "ligands": {"SiMe3": "trimethylsilyl"}, "about": "Each species is calculated as one molecule in vacuum, in its lowest form found. Molecules are chosen to fill series, and some have never been made.", "series": ["The ions of TeFX, in the gas", "The ions of Te(SiMe3)X, in the gas", "The ions of Te(SiMe3)₂₋ₙFₙ, in the gas"], "method": {"structure": "The lowest form found of the neutral, a singlet, from starts that the learned potential OrbMol-v2 proposed. It was relaxed in ωB97X-D3(BJ), in PySCF.", "cross_section": "The binary-encounter-Bethe (BEB) model of Kim and Rudd (Phys. Rev. A 50, 3954), a formula with no fitted constant, on the binding and kinetic energies of Hartree–Fock orbitals from PySCF 2.15.1. Those are in def2-TZVP. The level with the largest share (93%) of the orbital that ωB97X-D3(BJ)'s ion lacks is moved to ωB97M-V's vertical ionisation energy, as is any that lies above that, and the others keep Hartree–Fock's energies, which are often too deep. The rates depend strongly on those levels, so they're rougher than the peak. It's the total over all the ions that a collision gives, but leaves out excitation followed by autoionisation. Orbitals of like energies are listed together. Atoms beyond Ne have that basis uncontracted, and SBKJC core potentials, after Huo and Kim (Chem. Phys. Lett. 319, 576). Ionisation from those cores is left out.", "on_G₀W₀'s_levels": "The same sum, on ωB97X-D3(BJ)'s orbitals in that basis, with their binding energies from PySCF's G₀W₀ (density-fitted, by analytic continuation), and with no level moved. Each estimates a band of the photoelectron spectrum, without spin–orbit coupling, though beyond about 20 eV a real band often breaks up into satellites. Levels that DFT puts deeper than 40 eV only keep DFT's energies, and are marked so. A level's make-up is Löwdin's, in the free atoms' orbitals.", "dipole_and_polarisability": "ωB97M-V without its VV10 term, in PySCF, with all electrons in x2c-TZVPPall and diffuse functions. The polarisability is the electronic part alone, from the dipole in small static fields."}, "checks_against_measurements": ["On 13 measured peak cross sections of main-group molecules (etchants, CO2 and halides of Si, Ga, Ge and Sn), BEB on Hartree–Fock's levels is off by a mean of 1.54 Å² (20.6%), and it misses the limits that were set beforehand (20% in values, 50% in their differences, and 85% of those with the right sign). Its mean signed error is -9.8%, and its largest is 3.71 Å². Its differences between related molecules are 38% off, and 10 of the 11 that are clearly not zero have the right sign. On those 13, BEB on G₀W₀'s levels is off by 22.7%, and misses the limits too. On 7 more (alcohols, oxides of nitrogen and C2H2), which are too few to judge, the two are off by 12.5% and 20.6%, or 16.1% and 19.5% with a rough value for SiMe4.", "The rates, and the cross sections away from the peak, aren't checked.", "On 240 measured photoelectron bands up to 20 eV, of 50 small closed-shell molecules with no metal (matched in order), G₀W₀ is off by a mean of 0.24 eV (1.6%) and at most 1.0 eV, which passes the limit of 3% that was set beforehand. On 58 measured first bands of closed shells, many with heavy atoms, G₀W₀ is off by a mean of 0.15 eV (1.3%) and at most 0.5 eV, which passes the limit of 3% that was set beforehand. Radicals' aren't checked.", "On 16 measured polarisabilities (of hydrides, halides, three metallocenes and OsO4), ωB97M-V is off by a mean of 0.31 Å³ (3.6%), which passes the limit of 6% that was set beforehand, as do its trends. It had no case like this one, so this counts as unchecked."], "vertical_ionisation_energy_eV": {"ωB97M-V": 8.24, "PBE0-D3(BJ)": 8.15, "r²SCAN-D4": 8.07, "B2GP-PLYP-D3(BJ)": 8.2, "CCSD(T)": 8.3}, "Hartree–Fock_orbitals_[binding_eV,kinetic_eV,electrons]": [[8.4, 16.2, 2, "moved to the ionisation energy"], [10.2, 19.9, 2], [12.3, 28.2, 4], [14.9, 26.6, 4], [15.2, 34.0, 4], [15.6, 25.1, 4], [16.1, 34.9, 2], [16.7, 68.0, 2], [16.8, 79.3, 2], [17.6, 35.2, 2], [22.2, 23.9, 2], [25.5, 33.0, 4], [26.8, 27.7, 2], [41.4, 102.9, 2], [305.2, 435.9, 6], [714.1, 1013.4, 2]], "BEB_cross_section_Å²": {"10 eV": 0.551, "12 eV": 1.43, "15 eV": 3.04, "20 eV": 6.84, "30 eV": 12.3, "50 eV": 16.5, "70 eV": 17.2, "100 eV": 16.5, "200 eV": 12.9, "500 eV": 7.48, "1000 eV": 4.51}, "its_peak": {"eV": 70, "Å²": 17.2}, "BEB_rate_coefficient_for_Maxwellian_electrons_m³_per_s": {"kT = 2 eV": {"value": 7.5e-16, "with_the_methods'_highest_and_lowest_ionisation_energies": [7.3e-16, 8.2e-16]}, "kT = 3 eV": {"value": 4.8e-15, "with_the_methods'_highest_and_lowest_ionisation_energies": [4.7e-15, 5.1e-15]}, "kT = 5 eV": {"value": 2.7e-14, "with_the_methods'_highest_and_lowest_ionisation_energies": [2.6e-14, 2.7e-14]}, "kT = 10 eV": {"value": 1.3e-13, "with_the_methods'_highest_and_lowest_ionisation_energies": [1.3e-13, 1.3e-13]}}, "on_G₀W₀'s_levels": {"G₀W₀_levels_[binding_eV,kinetic_eV,electrons,make-up]": [[8.2, 19.5, 2, "88% Te 5p"], [9.8, 24.0, 2, "54% Te 5p"], [11.5, 29.1, 4, "67% C 2p"], [13.9, 30.9, 2, "55% C 2p, 36% H 1s"], [14.0, 48.1, 4, "38% F 2p, 30% C 2p"], [14.0, 62.8, 2, "64% F 2p"], [14.3, 52.5, 2, "49% F 2p, 27% C 2p"], [14.4, 35.0, 2, "46% C 2p, 28% H 1s"], [14.7, 32.3, 2, "48% C 2p, 26% H 1s"], [14.8, 24.3, 2, "59% C 2p, 33% H 1s"], [15.0, 29.7, 2, "48% C 2p, 25% H 1s"], [16.0, 26.1, 2, "43% C 2p, 22% Si 3s"], [19.6, 22.1, 2, "64% Te 5s"], [22.4, 33.9, 4, "52% C 2s, 37% H 1s"], [23.4, 27.3, 2, "47% C 2s, 31% H 1s"], [35.1, 102.8, 2, "90% F 2s"], [279.3, 435.5, 6, "99% C 1s", "DFT's"], [672.6, 1012.9, 2, "100% F 1s", "DFT's"]], "BEB_cross_section_Å²": {"10 eV": 0.554, "12 eV": 1.53, "15 eV": 3.5, "20 eV": 7.92, "30 eV": 13.9, "50 eV": 18.4, "70 eV": 19.1, "100 eV": 18.3, "200 eV": 14.2, "500 eV": 8.22, "1000 eV": 4.95}, "its_peak": {"eV": 68, "Å²": 19.1}, "BEB_rate_coefficient_for_Maxwellian_electrons_m³_per_s": {"kT = 2 eV": 8.2e-16, "kT = 3 eV": 5.4e-15, "kT = 5 eV": 3e-14, "kT = 10 eV": 1.4e-13}, "agreement": "Its first level, at 8.20 eV, is 1% below ωB97M-V's vertical ionisation energy without its spin–orbit shift. Its peak is 11% above that on Hartree–Fock's levels, and its rate at kT = 3 eV is 12% above theirs."}, "in_ωB97M-V": {"dipole_moment_D": 3.31, "mean_polarisability_Å³": 15.7}, "atoms_in_ωB97X-D3(BJ)_Å": "Te 0.000 0.000 0.000; C -3.086 0.867 -1.512; Si -1.266 1.070 -1.860; C -0.797 2.873 -1.903; C -0.732 0.157 -3.401; H -3.328 1.272 -0.517; H -3.688 1.409 -2.260; H -3.377 -0.194 -1.528; H 0.266 3.000 -2.157; H -1.405 3.417 -2.645; H -0.969 3.331 -0.916; H -1.254 0.575 -4.278; H -0.981 -0.915 -3.344; H 0.350 0.256 -3.576; F -0.786 1.198 1.301", "run_times": ["ωB97X-D3(BJ) relaxations of a neutral species, with its vibrations, and its single points in four functionals and with spin–orbit coupling, and its ions at that structure, its Hartree–Fock orbitals and its dipole in small fields, in PySCF (15 atoms): 647 s on 8 vCPUs (Intel Xeon).", "ωB97X-D3(BJ) single points of a neutral and its cation, with the neutral's Hartree–Fock orbitals and G0W0 levels, in PySCF (15 atoms): 102 s on 8 vCPUs (AMD EPYC)."]}